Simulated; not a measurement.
{"material": "amorphous LaTaO₄ on monolayer MoSe₂", "family": "amorphous insulators on monolayer channels", "design": {"channel": "MoSe2", "host": "La", "guest": "Ta", "share": 0.5, "nitrogen": 0}, "what": "one periodic stack of amorphous LaTaO₄ and monolayer MoSe₂, with two interfaces", "formula": "La19Mo12Ta19H8O80Se24", "method": "A stack is periodic, with one perfect trigonal prismatic sheet of 12 formula units between the two faces of a film of the insulator. The film was melted and quenched alone by the learned potential PET-MAD, with every mass set to 25 u, and four hydrogens on each face, which extra anions balance (two H₂O in an oxide). Restraints kept it within 21 Å, the anions apart, and each hydrogen on an anion near its face. That potential, with D3's dispersion, laid the sheet on the film and set the stack's height. Then r²SCAN+rVV10 relaxed its atoms for up to about eight steps at Γ, and r²SCAN at one other k-point lined up the sheet and the film's middle by the potentials at their atoms. The insulator's edges are medians over 6 cells of the glass alone, which PET-MAD quenched and r²SCAN relaxed. They are from PBE0 with 1/ε∞ of exact exchange, in one snapshot of PET-MAD's zero-point and 300 K vibrations. The sheet is cut from the 2H crystal, as r²SCAN+rVV10 relaxes that. Its edges are the free sheet's in HSE06, each moved as spin–orbit coupling moves r²SCAN's. The code is our DFT code, but for the crystal, the spin–orbit shifts and the glass's ε∞, which are VASP's.", "check_against_measurements": {"summary": "This method failed its check, against 20 barriers for holes by photoemission on MoS₂ and WS₂ of one or more layers. A change of insulator was 1.31 eV off (root mean square), where 0.5 was allowed and predicting no change gives 1.28. The values were 1.0 eV off, and the worst, one each of TiO₂ and ZnO, 2.5 eV. Three changes of channel on silica were 0.95 eV off, against 0.57. Six conduction edges by internal photoemission were from 0.4 eV too low to 1.4 eV too high. These figures are from before hydrogen was tethered to the anions in the melt. The channel's gap, which the barrier for electrons subtracts, is unchecked, as are the density, the permittivity and the bonds.", "properties": {}}, "caveats": ["The barriers rest on the dipoles of the film's faces, which the potential and the assumed amount of hydrogen set, and the standard errors leave that out. The potential feels no long-range field, and nothing keeps a film unpolarised. So a stack's barriers are for the film's middle, between faces whose own can differ by 2 eV. An insulator that is grown on a sheet may meet it quite differently, and its screening of the sheet's gap isn't included.", "A stack has a gap if r²SCAN gives it over 0.3 eV at its one k-point. The others are averaged in, and the mean is unsound if they are the majority.", "By our own rule, a cell is partly crystallised if its cations' strongest Bragg peak is over half a perfect crystal's. Glassy ones have 0.15 to 0.4 of it, and some lie between.", "The hybrid's gaps of these glasses can miss those of real films by about 2 eV either way. Silica's is 9.9 eV against a measured 8.9 (Afanas'ev and Stesmans, 2000).", "The quick quench leaves defects in some films, such as molecules of water, or silicon with under four anions."], "this_stack": {"electron_barrier_ev": 2.183, "hole_barrier_ev": 1.816, "r2scan_gap_at_one_k_point_ev": 1.999}, "mean_of_all_stacks": {"electron_barrier_ev": 2.312, "hole_barrier_ev": 1.686, "percent_with_a_gap": 100.0}, "partly_crystallised": false, "strongest_bragg_peak_of_the_cations": 0.235, "closest_pair_across_without_hydrogen": {"atoms": "Se–O", "angstrom": 3.03}, "hydrogens_on_no_anion": 0, "oxygens_with_two_or_more_hydrogens": 1, "quench_ps": 15.0, "structure_from_learned_potential": {"lattice_angstrom": [[11.46, 0.0, 0.0], [-5.73, 9.924, 0.0], [0.0, 0.0, 26.634]], "sites_fractional": [["Mo", 0.1764, 0.656, 0.0589], ["Se", 0.8435, 0.3213, 0.996], ["Se", 0.842, 0.3215, 0.1209], ["Mo", 0.3435, 0.9881, 0.0585], ["Se", 0.0105, 0.6532, 0.9954], ["Se", 0.0089, 0.6551, 0.1204], ["Mo", 0.1744, 0.1528, 0.0587], ["Se", 0.8423, 0.8206, 0.995], ["Se", 0.8441, 0.8197, 0.1188], ["Mo", 0.3439, 0.4887, 0.0593], ["Se", 0.009, 0.1545, 0.9963], ["Se", 0.0076, 0.1525, 0.1208], ["Mo", 0.509, 0.8216, 0.0586], ["Se", 0.1761, 0.4868, 0.9991], ["Se", 0.1755, 0.4881, 0.121], ["Mo", 0.5104, 0.3207, 0.0582], ["Se", 0.1775, 0.9886, 0.9961], ["Se", 0.1753, 0.9864, 0.1203], ["Mo", 0.6767, 0.6541, 0.058], ["Se", 0.3417, 0.3204, 0.9973], ["Se", 0.3428, 0.321, 0.12], ["Mo", 0.8426, 0.987, 0.0578], ["Se", 0.5096, 0.6552, 0.9969], ["Se", 0.5109, 0.6554, 0.1208], ["Mo", 0.6766, 0.1553, 0.0584], ["Se", 0.3427, 0.8211, 0.9963], ["Se", 0.343, 0.8219, 0.121], ["Mo", 0.8438, 0.4877, 0.0583], ["Se", 0.5098, 0.1546, 0.996], ["Se", 0.5096, 0.1551, 0.1206], ["Mo", 0.0101, 0.8206, 0.0571], ["Se", 0.6776, 0.4878, 0.9965], ["Se", 0.6765, 0.4877, 0.1202], ["Mo", 0.0072, 0.3193, 0.0592], ["Se", 0.6754, 0.9878, 0.9962], ["Se", 0.6764, 0.9881, 0.1201], ["La", 0.5072, 0.9061, 0.5347], ["La", 0.9316, 0.7801, 0.3876], ["Ta", 0.5732, 0.1326, 0.3089], ["O", 0.9145, 0.9684, 0.5391], ["O", 0.194, 0.2786, 0.6292], ["O", 0.3742, 0.2721, 0.4057], ["O", 0.2831, 0.0686, 0.6796], ["O", 0.2212, 0.3687, 0.8164], ["O", 0.9189, 0.0682, 0.7654], ["Ta", 0.4517, 0.6443, 0.4448], ["O", 0.5173, 0.5299, 0.4717], ["O", 0.0977, 0.0619, 0.8789], ["O", 0.1629, 0.4393, 0.5657], ["O", 0.2544, 0.4923, 0.7083], ["O", 0.3774, 0.6597, 0.5213], ["La", 0.7931, 0.8816, 0.6269], ["La", 0.6859, 0.9321, 0.3933], ["O", 0.7362, 0.626, 0.6546], ["O", 0.7759, 0.2356, 0.5637], ["O", 0.1946, 0.0787, 0.5809], ["O", 0.4636, 0.601, 0.7927], ["O", 0.2308, 0.6372, 0.6291], ["O", 0.4019, 0.5139, 0.8865], ["O", 0.1226, 0.5989, 0.4802], ["O", 0.7518, 0.8181, 0.8148], ["Ta", 0.2997, 0.1933, 0.6317], ["La", 0.0566, 0.4315, 0.4145], ["La", 0.6009, 0.3933, 0.428], ["O", 0.8925, 0.739, 0.4797], ["O", 0.7142, 0.2781, 0.2731], ["O", 0.9497, 0.2661, 0.4854], ["O", 0.7607, 0.1514, 0.6886], ["O", 0.1434, 0.7659, 0.3833], ["La", 0.0706, 0.2022, 0.5428], ["La", 0.9822, 0.565, 0.8427], ["O", 0.002, 0.5706, 0.5703], ["O", 0.6055, 0.2582, 0.5096], ["O", 0.6191, 0.2834, 0.3559], ["Ta", 0.7749, 0.2412, 0.4885], ["O", 0.4172, 0.5447, 0.6302], ["Ta", 0.3089, 0.5634, 0.8307], ["La", 0.0125, 0.8966, 0.8135], ["O", 0.5209, 0.3661, 0.8995], ["Ta", 0.2309, 0.4736, 0.6381], ["Ta", 0.3608, 0.8872, 0.8157], ["O", 0.1637, 0.5355, 0.8839], ["O", 0.7101, 0.4872, 0.5632], ["O", 0.9062, 0.3545, 0.7893], ["O", 0.3256, 0.2044, 0.2342], ["O", 0.4372, 0.0634, 0.2613], ["O", 0.1554, 0.1125, 0.4817], ["O", 0.5612, 0.6991, 0.3892], ["La", 0.6644, 0.5746, 0.8486], ["O", 0.6663, 0.0706, 0.4643], ["O", 0.3983, 0.7632, 0.8469], ["O", 0.4648, 0.3067, 0.5959], ["O", 0.0216, 0.381, 0.6647], ["O", 0.7002, 0.736, 0.5594], ["O", 0.1341, 0.0088, 0.3734], ["Ta", 0.8722, 0.5959, 0.6034], ["Ta", 0.7421, 0.9263, 0.7664], ["Ta", 0.1903, 0.6204, 0.5431], ["O", 0.9445, 0.4386, 0.3408], ["O", 0.35, 0.8584, 0.7439], ["La", 0.507, 0.5596, 0.7146], ["O", 0.6354, 0.9997, 0.7827], ["Ta", 0.8572, 0.2543, 0.6358], ["O", 0.6243, 0.8167, 0.4804], ["La", 0.121, 0.8949, 0.5267], ["O", 0.9959, 0.8226, 0.2811], ["La", 0.3132, 0.2531, 0.86], ["O", 0.7865, 0.8974, 0.223], ["O", 0.7515, 0.4275, 0.8482], ["O", 0.4572, 0.0644, 0.8368], ["O", 0.7004, 0.5715, 0.7564], ["La", 0.674, 0.2383, 0.8008], ["O", 0.0972, 0.2486, 0.399], ["O", 0.9887, 0.6823, 0.7617], ["Ta", 0.9125, 0.9265, 0.2742], ["O", 0.951, 0.6102, 0.6699], ["O", 0.9507, 0.7771, 0.5915], ["O", 0.0683, 0.0853, 0.2724], ["La", 0.5318, 0.9771, 0.6815], ["O", 0.8384, 0.555, 0.2654], ["Ta", 0.3122, 0.8845, 0.4083], ["O", 0.178, 0.5751, 0.7888], ["O", 0.6057, 0.9086, 0.6081], ["O", 0.5211, 0.1057, 0.6063], ["O", 0.2859, 0.5229, 0.4213], ["O", 0.4209, 0.8127, 0.4287], ["O", 0.1855, 0.8291, 0.8327], ["La", 0.2288, 0.0079, 0.2944], ["La", 0.1565, 0.6615, 0.7132], ["La", 0.0499, 0.3056, 0.7571], ["O", 0.6484, 0.8334, 0.7059], ["O", 0.4015, 0.0165, 0.3584], ["Ta", 0.7989, 0.8307, 0.4971], ["O", 0.3871, 0.3203, 0.6951], ["O", 0.9115, 0.1353, 0.6112], ["O", 0.7712, 0.5478, 0.3692], ["O", 0.8963, 0.846, 0.718], ["Ta", 0.6218, 0.28, 0.5811], ["O", 0.2942, 0.9634, 0.4648], ["O", 0.7617, 0.3662, 0.6329], ["O", 0.8947, 0.7068, 0.8601], ["Ta", 0.7927, 0.4333, 0.3197], ["Ta", 0.3843, 0.1923, 0.7426], ["La", 0.5233, 0.5326, 0.5585], ["O", 0.2667, 0.8103, 0.5523], ["O", 0.8314, 0.8926, 0.3357], ["O", 0.4791, 0.3254, 0.7911], ["Ta", 0.1908, 0.1634, 0.4144], ["O", 0.8611, 0.9204, 0.4338], ["O", 0.2342, 0.0983, 0.7845], ["O", 0.5222, 0.1536, 0.7298], ["Ta", 0.8509, 0.6684, 0.7159], ["O", 0.6458, 0.027, 0.3229], ["O", 0.8072, 0.3694, 0.4406], ["H", 0.2725, 0.2265, 0.2123], ["H", 0.9008, 0.6521, 0.2672], ["H", 0.7567, 0.9355, 0.1972], ["H", 0.3949, 0.2015, 0.2144], ["H", 0.4033, 0.5351, 0.9215], ["H", 0.5845, 0.3344, 0.9], ["H", 0.1732, 0.5175, 0.9186], ["H", 0.0514, 0.0394, 0.9106]]}, "structure_after_r2scan": {"lattice_angstrom": [[11.46, 0.0, 0.0], [-5.73, 9.924, 0.0], [0.0, 0.0, 26.634]], "sites_fractional": [["Mo", 0.2431, 0.6969, 0.066], ["Se", 0.9095, 0.3626, 0.0032], ["Se", 0.9086, 0.3629, 0.1284], ["Mo", 0.4106, 0.0297, 0.0659], ["Se", 0.0766, 0.6956, 0.0028], ["Se", 0.0757, 0.696, 0.1281], ["Mo", 0.2419, 0.1955, 0.0666], ["Se", 0.91, 0.8626, 0.0029], ["Se", 0.9114, 0.8617, 0.1275], ["Mo", 0.4094, 0.5284, 0.0661], ["Se", 0.0764, 0.1962, 0.0036], ["Se", 0.075, 0.1954, 0.1288], ["Mo", 0.5759, 0.8619, 0.0657], ["Se", 0.2426, 0.5291, 0.0047], ["Se", 0.2425, 0.5293, 0.1284], ["Mo", 0.576, 0.362, 0.0656], ["Se", 0.2442, 0.0305, 0.0034], ["Se", 0.2427, 0.0279, 0.1284], ["Mo", 0.7432, 0.6953, 0.0654], ["Se", 0.4077, 0.361, 0.0041], ["Se", 0.4099, 0.3621, 0.1286], ["Mo", 0.91, 0.0288, 0.0659], ["Se", 0.576, 0.6952, 0.0032], ["Se", 0.5761, 0.6945, 0.1277], ["Mo", 0.7426, 0.1966, 0.0657], ["Se", 0.4097, 0.8628, 0.0033], ["Se", 0.4103, 0.8631, 0.1284], ["Mo", 0.9094, 0.5294, 0.0656], ["Se", 0.5762, 0.1961, 0.003], ["Se", 0.5766, 0.1962, 0.1285], ["Mo", 0.0769, 0.8622, 0.0652], ["Se", 0.7422, 0.5282, 0.0028], ["Se", 0.7428, 0.5291, 0.1281], ["Mo", 0.075, 0.3618, 0.0662], ["Se", 0.7429, 0.0291, 0.0035], ["Se", 0.7433, 0.0301, 0.1276], ["La", 0.4882, 0.8976, 0.5305], ["La", 0.9078, 0.7679, 0.3833], ["Ta", 0.5461, 0.1173, 0.3039], ["O", 0.8965, 0.9587, 0.5347], ["O", 0.1769, 0.2698, 0.6278], ["O", 0.3501, 0.2611, 0.4023], ["O", 0.2573, 0.0579, 0.6779], ["O", 0.2022, 0.352, 0.8187], ["O", 0.9047, 0.0581, 0.7664], ["Ta", 0.4314, 0.6332, 0.4419], ["O", 0.494, 0.5156, 0.4687], ["O", 0.0949, 0.0394, 0.8812], ["O", 0.1536, 0.4331, 0.5629], ["O", 0.2399, 0.4809, 0.7065], ["O", 0.3584, 0.6511, 0.5163], ["La", 0.7744, 0.8697, 0.6225], ["La", 0.6623, 0.9205, 0.3892], ["O", 0.7216, 0.6202, 0.6514], ["O", 0.7607, 0.2289, 0.5609], ["O", 0.1781, 0.0731, 0.5768], ["O", 0.4436, 0.579, 0.7928], ["O", 0.2152, 0.6296, 0.628], ["O", 0.3889, 0.503, 0.888], ["O", 0.1013, 0.5875, 0.4775], ["O", 0.7327, 0.8018, 0.8119], ["Ta", 0.2816, 0.184, 0.6292], ["La", 0.0358, 0.4231, 0.4106], ["La", 0.5768, 0.3782, 0.4249], ["O", 0.8748, 0.7312, 0.4747], ["O", 0.6911, 0.2628, 0.2693], ["O", 0.9347, 0.261, 0.4826], ["O", 0.7442, 0.1405, 0.6866], ["O", 0.1193, 0.7532, 0.3813], ["La", 0.0518, 0.1935, 0.5409], ["La", 0.9645, 0.5474, 0.8395], ["O", 0.9839, 0.5547, 0.5685], ["O", 0.5871, 0.2462, 0.5067], ["O", 0.5961, 0.2668, 0.3522], ["Ta", 0.7578, 0.232, 0.4856], ["O", 0.403, 0.5375, 0.628], ["Ta", 0.2928, 0.5485, 0.8317], ["La", 0.998, 0.8819, 0.8121], ["O", 0.5103, 0.3508, 0.9004], ["Ta", 0.2159, 0.4662, 0.6359], ["Ta", 0.3502, 0.8723, 0.8122], ["O", 0.1459, 0.5218, 0.8854], ["O", 0.693, 0.4762, 0.5609], ["O", 0.8919, 0.3459, 0.7842], ["O", 0.3138, 0.2351, 0.2576], ["O", 0.4111, 0.0596, 0.2555], ["O", 0.1313, 0.1027, 0.4769], ["O", 0.5432, 0.6888, 0.3863], ["La", 0.646, 0.5561, 0.8446], ["O", 0.6516, 0.0613, 0.4606], ["O", 0.3833, 0.7482, 0.8462], ["O", 0.447, 0.2956, 0.5928], ["O", 0.0064, 0.3715, 0.662], ["O", 0.6838, 0.7242, 0.5546], ["O", 0.1125, 0.9984, 0.3685], ["Ta", 0.855, 0.584, 0.6008], ["Ta", 0.7291, 0.9124, 0.7632], ["Ta", 0.1712, 0.6101, 0.5399], ["O", 0.9222, 0.4296, 0.3363], ["O", 0.3355, 0.8392, 0.7404], ["La", 0.4901, 0.5489, 0.7124], ["O", 0.6167, 0.9801, 0.7801], ["Ta", 0.8407, 0.2455, 0.6338], ["O", 0.6049, 0.8066, 0.4766], ["La", 0.1027, 0.8885, 0.5228], ["O", 0.9661, 0.7995, 0.2799], ["La", 0.3013, 0.2379, 0.858], ["O", 0.7417, 0.8523, 0.2195], ["O", 0.7325, 0.4066, 0.8459], ["O", 0.4416, 0.0492, 0.8338], ["O", 0.6833, 0.5548, 0.753], ["La", 0.6585, 0.2217, 0.796], ["O", 0.0757, 0.2403, 0.3932], ["O", 0.9718, 0.6736, 0.7597], ["Ta", 0.8827, 0.9014, 0.2683], ["O", 0.9349, 0.6023, 0.6676], ["O", 0.9347, 0.7649, 0.587], ["O", 0.0391, 0.0595, 0.2608], ["La", 0.516, 0.9611, 0.6783], ["O", 0.8016, 0.5362, 0.2611], ["Ta", 0.2903, 0.8729, 0.4042], ["O", 0.1633, 0.5572, 0.7884], ["O", 0.5883, 0.8964, 0.6032], ["O", 0.5033, 0.0937, 0.6036], ["O", 0.2662, 0.5155, 0.4169], ["O", 0.4015, 0.8037, 0.4239], ["O", 0.1743, 0.8146, 0.8283], ["La", 0.2024, 0.9925, 0.2895], ["La", 0.1369, 0.6455, 0.7122], ["La", 0.0383, 0.2939, 0.7559], ["O", 0.6308, 0.8213, 0.7023], ["O", 0.376, 0.0026, 0.3526], ["Ta", 0.7803, 0.8218, 0.4927], ["O", 0.3761, 0.3108, 0.6925], ["O", 0.8922, 0.1247, 0.608], ["O", 0.7456, 0.5331, 0.3657], ["O", 0.8748, 0.8357, 0.7181], ["Ta", 0.604, 0.2684, 0.5786], ["O", 0.2763, 0.9549, 0.4604], ["O", 0.7432, 0.3549, 0.6311], ["O", 0.8761, 0.6887, 0.8576], ["Ta", 0.7666, 0.4177, 0.3163], ["Ta", 0.3658, 0.1784, 0.7399], ["La", 0.5056, 0.5214, 0.556], ["O", 0.2466, 0.7998, 0.5489], ["O", 0.8142, 0.8888, 0.3306], ["O", 0.4633, 0.3099, 0.7895], ["Ta", 0.1666, 0.153, 0.4097], ["O", 0.8404, 0.911, 0.4288], ["O", 0.2155, 0.0878, 0.7824], ["O", 0.4995, 0.134, 0.727], ["Ta", 0.8335, 0.6587, 0.7133], ["O", 0.6141, 0.0064, 0.3156], ["O", 0.7875, 0.3584, 0.437], ["H", 0.252, 0.2583, 0.242], ["H", 0.8692, 0.632, 0.2642], ["H", 0.6834, 0.8899, 0.2161], ["H", 0.3825, 0.2497, 0.2333], ["H", 0.3854, 0.5216, 0.9229], ["H", 0.5785, 0.3256, 0.895], ["H", 0.1638, 0.5185, 0.9204], ["H", 0.0528, 0.0099, 0.9136]]}, "definitions": "The barrier for holes is the channel's valence edge less the insulator's, and that for electrons is the insulator's conduction edge less the channel's. By our own rule, the glass's valence edge passes over one filled level for every 20 anions, which in oxides usually puts it 0.2 to 0.7 eV under the highest, and with nitrogen can put it further. Its conduction edge passes over up to as many empty levels that are spread over fewer than ten atoms.", "run_times": ["r²SCAN and HSE06 on the channel in our DFT code, 2 runs (3 to 12 atoms): 10 to 58 s each on 16 vCPUs (AMD EPYC).", "melt, quench and vibrations of the glass with PET-MAD, 6 runs (96 atoms): 707 to 2,110 s each on 4 vCPUs (AMD EPYC, Intel Xeon).", "r²SCAN relaxation of the glass in our DFT code, 6 runs (96 atoms): 249 to 568 s each on 16 vCPUs (AMD EPYC).", "levels of the glass in our DFT code, once with HSE06 and twice with dielectric-dependent PBE0, 6 runs (96 atoms): 239 to 573 s each on 16 vCPUs (AMD EPYC, Intel Xeon).", "melt and quench of the film with PET-MAD, 16 runs (126 atoms): 955 to 2,095 s each on 4 vCPUs (AMD EPYC, Intel Xeon).", "relaxation of the sheet on the film with PET-MAD and D3, 16 runs (162 atoms): 455 to 770 s each on 4 vCPUs (AMD EPYC).", "r²SCAN+rVV10 relaxation of the stack in our DFT code, 15 runs (162 atoms): 79 to 463 s each on 16 vCPUs (AMD EPYC, Intel Xeon).", "r²SCAN+rVV10 relaxation of the stack in our DFT code, with no result as it stopped with an error, 2 runs: 568 to 605 s each on 16 vCPUs (AMD EPYC)."]}